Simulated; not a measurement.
{"formula": "Ba3PtAl10O20", "space_group": "C2/m", "property": "band gap under pressure", "method": {"name": "r²SCAN, from cells of slightly less and more volume with the shape and atoms relaxed, at 0 K", "program": "dft", "known_error": "In our tests of r²SCAN on nine mostly stiff crystals without moments, the gap's dE/d ln V was on average 1.0 eV from the measured one and its dE/dP 7 meV per GPa, though a soft crystal's error per GPa can be many times that."}, "notes": ["The slopes leave out spin–orbit coupling, which can change them.", "The remaining notes are on the crystal's structure and ground state.", "In our tests on compounds of Rh, Ir, Pd, Pt or Au with oxygen or a halogen, the gap in r²SCAN was typically 30 to 50% narrower than HSE06's, which may itself be too wide."], "structure": {"cell": {"a": 15.602, "b": 11.342, "c": 5.053, "beta": 108.05}, "sites": [["Ba", "2a", 0, 0, 0], ["Ba", "4i", 0.2771, 0, 0.2565], ["Pt", "2b", 0, 0.5, 0], ["Al", "4h", 0, 0.3642, 0.5], ["Al", "8j", 0.1358, 0.2862, 0.1639], ["Al", "8j", 0.1471, 0.1399, 0.6602], ["O", "4i", 0.1068, 0, 0.5323], ["O", "4i", 0.4361, 0, 0.5933], ["O", "8j", 0.0702, 0.3741, 0.8804], ["O", "8j", 0.0856, 0.2549, 0.4328], ["O", "8j", 0.1382, 0.1515, 0.9976], ["O", "8j", 0.2385, 0.3562, 0.3082]], "relaxed_in": "r²SCAN", "starting_structure": "a guess, made by putting other elements into another crystal's structure, and relaxing or resizing it with learned potentials"}, "values": {"gap_slope_with_pressure_meV_per_GPa": 13.8, "gap_slope_with_log_volume_eV": -1.82, "least_direct_gap_slope_with_log_volume_eV": -2.0, "hydrostatic_bulk_modulus_GPa": 131}, "ground_state": {"method": "r²SCAN", "program": "dft", "energy_above_hull_meV_per_atom": 0, "band_gap_eV": 3.22, "band_gap_with_spin_orbit_eV": 3.22, "magnetic_order": "none"}, "notes_on_the_results": {"notes": ["With 2% less and more volume (steps of 0.02 in ln V), and the shape and atoms relaxed, the pressure changes by +2.74 and −2.52 GPa, which is a bulk modulus of 131 GPa. Each 1% of volume changes a by 0.42%, b by 0.31% and c by 0.29%, and the angles too.", "The r²SCAN gap changes by +37 meV when squeezed and by −36 meV when stretched, so dE/d ln V is −1.82 eV and dE/dP is 13.8 meV per GPa.", "The least direct gap changes by +40 meV when squeezed and by −40 meV when stretched, so its dE/d ln V is −2.00 eV and its dE/dP is 15.2 meV per GPa."]}, "run_times": {"this_property": ["r²SCAN relaxation in a fixed cell, 7 runs (34 atoms, 96 k-points): from 26 s (3 steps) to 39 s (5 steps) on 16 vCPUs (AMD EPYC), summing to 3.7 min.", "r²SCAN single point with band energies, 3 runs (34 atoms, 24 k-points, bands at 50 k-points): 13 to 14 s each on 16 vCPUs (AMD EPYC), summing to 40 s.", "Together these used 70 vCPU-minutes."]}}